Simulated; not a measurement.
{"formula": "BaSrMnSe3", "space_group": "Pnma", "property": "magnetic ground state among collinear orders", "method": {"name": "r²SCAN+rVV10", "program": "dft", "known_error": "On insulators without a U in our tests, it told rightly whether a magnet has a net moment or is an antiferromagnet in 124 of 135, missed measured ordered moments by 0.4 μB on average, and gave an order to 9 of 22 that really have none. Its competing phases and elements may have used any of our builds. Put on one zero, their energies agreed within 0.13 meV per atom in nine of ten, but about one magnetic run in fifty ended in another state."}, "notes": ["The moments are spins alone, and a site's is that within a sphere whose radius is about 0.4 of its atom's shortest bond.", "A label such as Se2 counts that element's sites, in the structure's order.", "Without a U, the gap in r²SCAN+rVV10 of a compound with moments on an open d shell can be several times too narrow."], "caution": "Some of these results are doubtful; see the notes after them.", "values": {"magnetic_order": "antiferromagnetic", "kind_of_order_is_decided_in_this_method": true, "net_moment_μB_per_formula_unit": 0.0, "site_moments_μB": {"Mn": [4.19, -4.19], "Se2": [0.03, -0.03], "Se3": [0.03, -0.03]}, "list_of_orders": [{"order": "the ground state's order (spins opposed in all of the Mn–Mn pairs at 4.44 Å, half at 5.49 Å and none at 6.06 Å)", "energy_meV_per_magnetic_atom": -44}, {"order": "spins opposed in all of the Mn–Mn pairs at 4.44 Å, half at 5.49 Å and half at 6.06 Å", "energy_meV_per_magnetic_atom": -43}, {"order": "spins opposed in all of the Mn–Mn pairs at 4.44 Å, half at 5.49 Å and all at 6.06 Å", "energy_meV_per_magnetic_atom": -42}, {"order": "spins opposed in none of the Mn–Mn pairs at 4.44 Å, all at 5.49 Å and all at 6.06 Å", "energy_meV_per_magnetic_atom": -13.5}, {"order": "parallel spins", "energy_meV_per_magnetic_atom": 0}]}, "structure": {"cell": {"a": 9.051, "b": 4.428, "c": 17}, "sites": [["Ba", "4c", 0.0784, 0.25, 0.2082], ["Sr", "4c", 0.2514, 0.25, 0.9574], ["Mn", "4c", 0.1254, 0.25, 0.6313], ["Se", "4c", 0.0028, 0.25, 0.4024], ["Se", "4c", 0.1869, 0.25, 0.7764], ["Se", "4c", 0.371, 0.25, 0.563]], "relaxed_in": "r²SCAN+rVV10", "starting_structure": "a calculated one from the Open Quantum Materials Database"}, "ground_state": {"method": "r²SCAN+rVV10", "program": "dft", "energy_above_hull_meV_per_atom": 21}, "notes_on_the_results": {"notes": ["By their coarse meshes of k-points, the list's energies can be several meV off.", "Another structure of this formula, one from OQMD in space group Pnma too but with its atoms arranged differently, lies 9 meV per atom below the crystal.", "Spins are opposed in all of the Mn–Mn pairs at 4.43 Å and in half at 5.48 Å. The spins form (010) layers 2.2 Å apart, two up and two down.", "This is the lowest state found from ten collinear starts. The list's distances and energies, per Mn, are from rougher runs with fewer k-points, on the structure relaxed from parallel spins. With the two compared states relaxed and with the full k-points, this state lies 45 meV per Mn below parallel spins. The list leaves out further states, from −11.1 up."]}}